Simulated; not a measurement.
{"formula": "C16H16N2O4Zn", "space_group": "P2/c", "property": "spin–orbit splittings at the band edges", "method": {"name": "r²SCAN with spin–orbit coupling", "program": "dft", "known_error": "In our tests on 11 semiconductors with no atom heavier than tellurium, r²SCAN's split-off energies were typically 5% under the measured ones (in Carrier and Wei, arXiv:cond-mat/0403409), while its gaps are usually too narrow, and its spin splittings have had only one test against measurement (Sakano et al., arXiv:1205.3005)."}, "notes": ["The bands, and so the gap, were made self-consistent with spin–orbit coupling, with no atom moved.", "The crystal has an inversion, which with time reversal keeps every level twofold, so no band's spins are split.", "Coordinates of k are in the reciprocal axes of the conventional cell.", "The remaining notes are on the crystal's structure and ground state.", "The gap in r²SCAN+rVV10 is typically 20 to 30% too narrow, by our tests."], "caution": "The crystal's structure or ground state is in some doubt; see the notes after the results.", "values": {"r²SCAN_gap_without_the_coupling_eV": 2.54, "r²SCAN_gap_with_the_coupling_eV": 2.54, "valence_top_at": "near k = (0.33, 0.25, −0.08)", "conduction_bottom_at": "zone-boundary point k = (0.5, 0.5, 0)", "valence_spin_splitting_meV": 0, "valence_spin_splitting_coefficient_α_eV_Å": 0, "conduction_spin_splitting_meV": 0, "conduction_spin_splitting_coefficient_α_eV_Å": 0}, "structure": {"cell": {"a": 9.106, "b": 5.522, "c": 17.401, "beta": 114.65}, "sites": [["N", "4g", 0.1645, 0.1115, 0.3322], ["H", "4g", 0.043, 0.272, 0.5355], ["H", "4g", 0.0625, 0.1722, 0.4159], ["H", "4g", 0.2443, 0.3615, 0.5586], ["H", "4g", 0.2765, -0.0272, 0.7546], ["H", "4g", 0.2016, 0.1351, 0.6203], ["H", "4g", 0.2386, 0.1244, 0.0229], ["H", "4g", 0.4556, 0.2859, 0.8512], ["H", "4g", 0.4593, 0.3907, 0.07], ["Zn", "2e", 0, 0.3392, 0.25], ["C", "4g", 0.1452, 0.5001, 0.143], ["C", "4g", 0.1624, 0.3058, 0.5862], ["C", "4g", 0.1538, 0.0699, 0.4055], ["C", "4g", 0.2719, 0.0165, 0.8143], ["C", "4g", 0.2503, 0.096, 0.964], ["C", "4g", 0.3706, 0.1892, 0.8687], ["C", "4g", 0.3609, 0.233, 0.9458], ["C", "4g", 0.4584, 0.41, 0.0076], ["O", "4g", 0.059, 0.4372, 0.6823], ["O", "4g", 0.2072, 0.2973, 0.1473]], "relaxed_in": "r²SCAN+rVV10", "starting_structure": "a measured one from the Crystallography Open Database"}, "ground_state": {"method": "r²SCAN+rVV10", "program": "dft", "energy_above_hull_meV_per_atom": 174, "magnetic_order": "none"}, "notes_on_the_results": {"notes": ["Without the coupling, neither edge is a threefold level that lies clear of the other bands, so no split-off energy is given.", "The remaining notes are on the crystal's structure and ground state.", "The crystal's relaxation moved far from the starting structure.", "Its volume ends 8% smaller than in the measured structure from which it began. The calculation leaves out thermal and zero-point expansion."]}, "run_times": {"this_property": ["r²SCAN single point, 2 runs (78 atoms): 9 s (12 k-points) and 23 s (60 k-points) on 16 vCPUs (AMD EPYC).", "r²SCAN single point with band energies, 2 runs (78 atoms, 12 k-points, bands at 49 k-points): 27 to 30 s each on 16 vCPUs (AMD EPYC).", "r²SCAN+SOC single point with band energies (78 atoms, 12 k-points, with a search for the band edges over many further k-points): 32 s on 16 vCPUs (AMD EPYC).", "Together these used 32 vCPU-minutes."]}}